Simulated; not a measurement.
{"formula": "MnTaTe4", "space_group": "P2/m", "property": "magnetic ground state among collinear orders", "method": {"name": "r²SCAN+rVV10", "program": "dft", "known_error": "On metals of V to Ni other than oxides and halides in our tests, it told rightly whether a magnet has a net moment or is an antiferromagnet in 82 of 96, made strong magnets' net moments 14% too large on average, and gave moments to 13 of 22 that have no magnetic order. Its competing phases and elements may have used any of our builds. Put on one zero, their energies agreed within 0.13 meV per atom in nine of ten, but about one magnetic run in fifty ended in another state."}, "notes": ["The moments are spins alone, and a site's is that within a sphere whose radius is about 0.4 of its atom's shortest bond.", "A label such as Te1 counts that element's sites, in the structure's order.", "The values with spin–orbit coupling rest on a further run, with no atom moved and the spins started along c. All the others leave it out.", "The polarisation is averaged over about 0.1 eV.", "Moments that are too large can reverse the polarisation's sign, as they do in iron.", "In our tests, without rVV10, r²SCAN made most magnetic metals' net moments too large, a few by over half. A weak moment can be several times too large, and even a large one may not be real."], "caution": "Some of these results are doubtful; see the notes after them.", "structure": {"cell": {"a": 6.797, "b": 3.797, "c": 6.497, "beta": 90.47}, "sites": [["Mn", "1a", 0, 0, 0], ["Ta", "1e", 0.5, 0.5, 0], ["Te", "2m", 0.3364, 0, 0.2622], ["Te", "2n", 0.1648, 0.5, 0.7531]], "relaxed_in": "r²SCAN+rVV10", "starting_structure": "a calculated one from the Alexandria database"}, "values": {"magnetic_order": "ferromagnetic", "kind_of_order_is_decided_in_this_method": true, "net_moment_μB_per_formula_unit": 4.0, "magnetisation_T": 0.28, "site_moments_μB": {"Mn": 3.91, "Ta": 0.33, "Te1": -0.08, "Te2": -0.1}, "spin_polarisation_at_fermi_level_percent": 59, "with_spin_orbit": {"sizes_of_spin_moments_μB": {"Mn": 3.92, "Ta": 0.32}, "net_spin_moment_μB_per_formula_unit": 4.04}, "without_it_on_the_same_k_points": {"sizes_of_spin_moments_μB": {"Mn": 3.91, "Ta": 0.33}, "net_spin_moment_μB_per_formula_unit": 4.04}, "list_of_orders": [{"order": "parallel spins", "energy_meV_per_magnetic_atom": 0}, {"order": "spins opposed in none of the Mn–Mn pairs at 3.80 Å, half at 6.48 Å and none at 6.79 Å", "energy_meV_per_magnetic_atom": 9.4}, {"order": "spins opposed in none of the Mn–Mn pairs at 3.80 Å, all at 6.48 Å and none at 6.79 Å", "energy_meV_per_magnetic_atom": 16.1}, {"order": "spins opposed in all of the Mn–Mn pairs at 3.80 Å, all at 6.48 Å and all at 6.79 Å", "energy_meV_per_magnetic_atom": 23}]}, "ground_state": {"method": "r²SCAN+rVV10", "program": "dft", "energy_above_hull_meV_per_atom": 43}, "notes_on_the_results": {"notes": ["By their coarse meshes of k-points, the list's energies can be several meV off.", "This is the lowest state found from 14 collinear starts. The list's distances and energies, per Mn, are from rougher runs with fewer k-points, on the structure relaxed from parallel spins. With the two compared states relaxed and with the full k-points, the best other state of short period (spins opposed in none of the pairs at 3.80 Å, all at 6.48 Å and none at 6.79 Å) lies 15.5 meV per Mn higher. An order that turns over less often, as with two layers up and two down, or unevenly, as with one spin in four, lies closer to parallel spins, at +8.5 meV per Mn with the full k-points, but isn't counted as the best other state. The list leaves out further states, from +46 up."]}}